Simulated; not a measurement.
{"formula": "CsRbS2", "space_group": "Pnma", "property": "refractive index and optical absorption", "method": {"name": "r²SCAN+rVV10 by independent particles, moved to HSE06's gap, without excitons, local fields, phonons or spin–orbit coupling", "program": "our DFT code", "known_error": "In our tests on 54 crystals with direct gaps over 1.2 eV, it missed the refractive index measured below the gap by 3% on average, while Abbe numbers were about a quarter too high, and absorption near the edge was often only half the measured."}, "notes": ["Local fields, which are strong in a molecule or a molecular ion, would lower the index most along its bonds, and can halve the birefringence.", "The onsets share the error of HSE06's gap. In our tests on 150 semiconductors to which it gave 1 to 4 eV, HSE06 missed the measured gap by 0.3 eV on average, and was up to about 1 eV too narrow in ionic ones.", "Coordinates of k are in the reciprocal axes of the conventional cell.", "The remaining notes are on the crystal's structure and ground state.", "The gap in r²SCAN+rVV10 is typically 20 to 30% too narrow, by our tests."], "values": {"refractive_index_at_long_wavelengths": 1.8, "electronic_permittivity": 3.26, "refractive_index_at_589_nm": 1.85, "refractive_index_at_589_nm_by_polarisation": {"along a": 1.78, "along b": 1.99, "along c": 1.78}, "birefringence_at_long_wavelengths": 0.191, "birefringence_at_589_nm": 0.215, "abbe_number": 21, "onset_of_direct_absorption_at_1_per_μm_eV": 3.3, "onset_above_band_gap_eV": 0.55, "onset_of_direct_absorption_at_10_per_μm_eV": 4.78, "direct_absorption_at_589_nm_per_μm": 0, "efficiency_of_an_ideal_solar_cell_0.5_μm_thick_by_direct_absorption_percent": 3.1}, "structure": {"cell": {"a": 9.062, "b": 6.254, "c": 10.283}, "sites": [["Cs", "4c", 0.0588, 0.25, 0.1452], ["Rb", "4c", 0.1058, 0.25, 0.6095], ["S", "8d", 0.2384, 0.5802, 0.3802]], "relaxed_in": "r²SCAN+rVV10", "starting_structure": "a guess, made by putting other elements into another crystal's structure, and relaxing or resizing it with learned potentials"}, "ground_state": {"method": "r²SCAN+rVV10", "program": "our DFT code", "energy_above_hull_meV_per_atom": 3, "magnetic_order": "none"}, "notes_on_the_results": {"notes": ["Every transition is moved up by 0.83 eV, which makes the least direct gap 2.86 eV, as in HSE06. The band gap in HSE06 is 2.75 eV, and without phonons nothing is absorbed between the two.", "The transition across r²SCAN+rVV10's least direct gap, at the zone-boundary point k = (0, 0.5, 0), is weak: its Kane energy 2|p|²/m is 0.04 eV, as a mean over polarisations (0.12 along a, 0.00 along b and 0.00 along c). Several states lie at each end, and the Kane energy is summed over those at one end. The first transition at that point whose mean Kane energy is 1 eV or more lies 2.58 eV higher.", "Direct absorption that is under 1 per μm, but can still matter in a thick piece, begins at the least direct gap of 2.86 eV.", "Some polarisation reaches 1 per μm at 2.91 eV, and each has done so by 3.30 eV. But they don't all reach it at once until 3.88 eV. By axis, it is first reached at 2.91 eV along a, 3.30 eV along b and 3.29 eV along c.", "Up to 10 eV, the mean ε₂, smoothed by 0.1 eV, has peaks of 1.2 at 5.1 eV, 6.8 at 6.9 eV and 3.2 at 8.7 eV.", "Sunlight (AM1.5G) offers 3.5 mA/cm² above the band gap of 2.75 eV, of which a film 500 nm thick on a mirror, with no reflection at its front, absorbs 1.4 by direct transitions. With only the radiative loss of a perfect absorber with that gap, a film's efficiency would be 3.1%.", "The remaining notes are on the crystal's structure and ground state.", "An estimate puts this formula's other structure higher. It rests on a stored DFT result in VASP's r²SCAN+rVV10, shifted by a fit to the scale of our DFT code's r²SCAN+rVV10. Only the shift depends on a structure that a learned potential relaxed."]}, "run_times": {"this_property": ["Our DFT code, HSE06 single point with band energies (16 atoms, 16 k-points, bands at 1 k-point): 14 s on 32 vCPUs (AMD EPYC).", "Our DFT code, r²SCAN+rVV10 single point with independent-particle optics (16 atoms, 45 k-points, 159 bands, k·p interpolation between the k-points): 91 s on 4 vCPUs (AMD EPYC).", "Our DFT code, r²SCAN+rVV10 single point with independent-particle optics (16 atoms, 45 k-points, 1 k-point for the optics, 34 empty bands): 19 s on 4 vCPUs (AMD EPYC).", "Together these used 15 vCPU-minutes."]}}